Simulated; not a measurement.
{"formula": "TiVW6", "space_group": "P4/mmm", "property": "relaxed structure and formation energy", "method": {"name": "r²SCAN", "program": "our DFT code", "known_error": "On alloys and other crystals with few anions or none in our tests, it missed measured formation enthalpies by 0.05 eV per atom and volumes by 1.5% on average. Its competing phases and elements may have used any of our builds. Put on one zero, their energies agreed within 0.13 meV per atom in nine of ten, but about one magnetic run in fifty ended in another state."}, "notes": ["A learned potential took the relaxation's first steps, and DFT finished it. No distortion of lower symmetry was looked for, except any that an order of spins or orbitals brings, so the crystal may be unstable against one.", "The values with spin–orbit coupling rest on a further run, with no atom moved. All the others leave it out. In our tests on six compounds, our DFT code and VASP differed by 0.01 eV per atom on average in the coupling's effect on the formation energy.", "The hull is built from a list of measured and predicted phases of these elements, in the same method. Most of those were relaxed by a learned potential and then loosely by DFT, which in a few left the potential's cell as it was.", "In our tests the cohesive energies of 22 transition metals missed by 0.4 eV per atom on average, and a compound carries its elements' errors in proportion.", "The states at the Fermi level are averaged over about 0.1 eV.", "A label such as W1 counts that element's sites, in the structure's order.", "The formation energy is relative to ω-Ti (lower in r²SCAN than its usual form), bcc V and bcc W.", "Our list of phases has no other structure of this formula, so none was compared."], "values": {"formation_energy_eV_per_atom": -0.071, "energy_above_hull_meV_per_atom": 19, "cohesive_energy_eV_per_atom": 7.22, "band_gap_eV": 0.0, "states_at_fermi_level_per_eV_per_atom": 0.51, "unenhanced_sommerfeld_coefficient_mJ_per_K2_per_mol_of_atoms": 1.2, "density_g_per_cm3": 16.11, "volume_Å3_per_atom": 15.48, "magnetic_order": "none", "formation_energy_with_spin_orbit_eV_per_atom": -0.058, "band_gap_with_spin_orbit_eV": 0.0, "states_at_fermi_level_with_spin_orbit_per_eV_per_atom": 0.52, "dimensions_of_bonding": 3, "is_polar": false, "nearest_neighbours_Å": {"V–W": 2.71, "W–W": 2.71, "Ti–W": 2.73}, "neighbours": {"Ti": "14 W (8 at 2.73, 4 at 3.14 and 2 at 3.15 Å)", "V": "14 W (8 at 2.71, 4 at 3.14 and 2 at 3.15 Å)", "W1": "8 W at 2.71 Å, 4 V at 3.14 Å and 2 Ti at 3.15 Å", "W2": "8 W at 2.73 Å, 4 Ti at 3.14 Å and 2 V at 3.15 Å", "W3": "2 V at 2.71 Å, 10 W (4 at 2.71 to 2.73 and 6 at 3.10 to 3.19 Å) and 2 Ti at 2.73 Å"}, "lowest_mixture_of_other_formulas": [{"formula": "TiW4", "space_group": "R-3m", "share_of_atoms": 0.625, "formation_energy_eV_per_atom": -0.085, "structure_is_from": "our own calculations"}, {"formula": "VW2", "space_group": "I4/mmm", "share_of_atoms": 0.375, "formation_energy_eV_per_atom": -0.096, "structure_is_from": "OQMD"}], "energy_above_that_mixture_meV_per_atom": 19}, "structure": {"cell": {"a": 4.437, "c": 6.292}, "sites": [["Ti", "1a", 0, 0, 0], ["V", "1d", 0.5, 0.5, 0.5], ["W", "1b", 0, 0, 0.5], ["W", "1c", 0.5, 0.5, 0], ["W", "4i", 0, 0.5, 0.2536]], "relaxed_in": "r²SCAN", "before_relaxation": {"source": "a calculated one from the Open Quantum Materials Database", "space_group": "P4/mmm", "cell": {"a": 4.456, "c": 6.309}, "sites": [["Ti", "1a", 0, 0, 0], ["V", "1d", 0.5, 0.5, 0.5], ["W", "1b", 0, 0, 0.5], ["W", "1c", 0.5, 0.5, 0], ["W", "4i", 0, 0.5, 0.2532]]}}, "notes_on_the_results": {"notes": ["The relaxed crystal is itself among the listed phases, one from OQMD.", "No lower state came from starting with parallel or opposed spins."]}, "run_times": {"relaxation_and_ground_state": ["The learned potential PET-OMat, first guess at the structure, which DFT may not use (8 atoms): 9 s on 4 vCPUs (AMD EPYC).", "Our DFT code, r²SCAN single point, 9 runs: from 9 s (8 atoms, 72 k-points, spin-polarised) to 25 s (16 atoms, 128 k-points, spin-polarised, light settings) on 4 vCPUs (AMD EPYC), summing to 2.3 min.", "Our DFT code, r²SCAN single point (16 atoms, 128 k-points, spin-polarised, light settings): 16 s on 16 vCPUs (AMD EPYC).", "Our DFT code, r²SCAN relaxation (8 atoms, 294 k-points, 5 steps): 14 s on 4 vCPUs (AMD EPYC).", "Our DFT code, r²SCAN relaxation (8 atoms, 720 k-points, 4 steps): 9 s on 16 vCPUs (AMD EPYC).", "Our DFT code, r²SCAN single point with band energies (8 atoms, 392 k-points, bands at 186 k-points): 11 s on 4 vCPUs (AMD EPYC).", "Our DFT code, r²SCAN single point with density of states (8 atoms, 245 k-points, 1,960-point k-mesh for the density of states): 14 s on 4 vCPUs (AMD EPYC).", "Our DFT code, r²SCAN+SOC single point with density of states (8 atoms, 245 k-points, 1,960-point k-mesh for the density of states): 21 s on 16 vCPUs (AMD EPYC).", "Together these used 25 vCPU-minutes."]}}